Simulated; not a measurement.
{"formula": "Ba2OTe", "space_group": "Cmcm", "property": "spin–orbit splittings at the band edges", "method": {"name": "r²SCAN with spin–orbit coupling", "program": "dft", "known_error": "In our tests on 11 semiconductors with no atom heavier than tellurium, r²SCAN's split-off energies were typically 5% under the measured ones (in Carrier and Wei, arXiv:cond-mat/0403409), while its gaps are usually too narrow, and its spin splittings have had only one test against measurement (Sakano et al., arXiv:1205.3005)."}, "notes": ["The bands, and so the gap, were made self-consistent with spin–orbit coupling, with no atom moved.", "The crystal has an inversion, which with time reversal keeps every level twofold, so no band's spins are split.", "The remaining notes are on the crystal's structure and ground state.", "The gap in r²SCAN+rVV10 is typically 20 to 30% too narrow, by our tests."], "caution": "The crystal's structure or ground state is in some doubt; see the notes after the results.", "structure": {"cell": {"a": 4.503, "b": 15.529, "c": 7.578}, "sites": [["Ba", "4a", 0, 0, 0], ["Ba", "4c", 0, 0.3102, 0.25], ["O", "4c", 0, 0.8896, 0.25], ["Te", "4c", 0, 0.6281, 0.25]], "relaxed_in": "r²SCAN+rVV10", "starting_structure": "a calculated one from the Open Quantum Materials Database"}, "values": {"r²SCAN_gap_without_the_coupling_eV": 2.03, "r²SCAN_gap_with_the_coupling_eV": 1.94, "valence_top_at": "Γ", "conduction_bottom_at": "Γ", "valence_spin_splitting_meV": 0, "valence_spin_splitting_coefficient_α_eV_Å": 0, "conduction_spin_splitting_meV": 0, "conduction_spin_splitting_coefficient_α_eV_Å": 0}, "measured": ["Measured on Ba2TeO (P4/nmm): band gap 2.93 eV (single crystal, optical absorption edge).", "Measured on Ba2OTe (P4/nmm): optical gap 3.0 eV (approximate value).", "Measured on Ba2TeO (P4/nmm): optical gap 2.93 eV (for light polarised perpendicular to c, at an unstated temperature, by optical absorption, on a thin flake of a single crystal)."], "ground_state": {"method": "r²SCAN+rVV10", "program": "dft", "energy_above_hull_meV_per_atom": 92, "magnetic_order": "none"}, "notes_on_the_results": {"notes": ["Without the coupling, neither edge is a threefold level that lies clear of the other bands, so no split-off energy is given.", "The remaining notes are on the crystal's structure and ground state.", "The crystal's relaxation began in space group Cmc2_1 with 8 atoms in the primitive cell, and ended within 0.03 Å of the higher symmetry of space group Cmcm.", "The crystal lies 92 meV per atom above another structure of this formula, a measured one (COD 1562112) in space group P4/nmm."]}, "run_times": {"this_property": ["r²SCAN single point, 2 runs (8 atoms): 7 s (45 k-points) and 13 s (160 k-points) on 4 vCPUs (AMD EPYC).", "r²SCAN single point with band energies, 2 runs (8 atoms, 45 k-points): 7 s (bands at 4 k-points) and 13 s (bands at 45 k-points) on 4 vCPUs (AMD EPYC).", "r²SCAN+SOC single point with band energies (8 atoms, 45 k-points, with a search for the band edges over many further k-points): 11 s on 16 vCPUs (AMD EPYC).", "Together these used 5.6 vCPU-minutes."]}}